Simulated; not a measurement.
{"material": "amorphous SiO₂/largely crystalline HfO₂ with an oxide layer of 75% W and 25% Yb", "family": "dipole layers between amorphous silica and largely crystalline hafnia", "design": {"dopant": "W", "codopant": "Yb", "share": 25}, "added_cations_1e14_per_cm2": {"W": 5.44, "Yb": 1.81}, "method": "Learned potentials made this structure. NEP89 quenched the two films, and PET-MAD relaxed them, and then, with every mass set to 25 u, melted the middle of the stack at 5000 K, held it at 3200 K for 4.5 ps, cooled it to 1400 K in 9 ps and then to 100 K, and relaxed it. r²SCAN in VASP at 420 eV (PAW, Γ point, dipole correction) then relaxed it for up to 12 steps, towards 0.12 eV/Å. Atoms tagged 0 stayed where the potentials put them, and those tagged 2 moved as one body. A threshold shift is the vacuum step of a blank, which is the same stack with a layer of HfO₂, less this stack's. The learned potential is poor for open 4f shells, so it melted Lu in place of Yb, and only the DFT relaxation tells the two apart. There Yb is trivalent, with its 4f electrons held in the core, so their levels are left out of the gap. Our DFT code has no PAW file of Eu, Gd or Yb with 4f in the core, so VASP calculated these cells. The undoped ones are our DFT code's.", "check_against_measurements": "This method missed its check: for six elements, differences between mean shifts were 0.32 V off, where 0.25 was allowed and predicting no change gives 0.44. That supports a large change's direction, and not its size. The other quantities are unchecked. No measured shift was compared for W. No measured shift was compared for Yb.", "limits": "There is no silicon channel, gate metal or fixed charge, and the layer was put at the interface by hand. The potentials have no explicit long-range electrostatics. PET-MAD's energies favour large dipoles more than r²SCAN's do, so it probably exaggerates differences between layers. The slab's free faces can set its gap. The melt's height is fixed by an assumed volume for each oxide, which the added thickness mostly repeats.", "note": "This is one small glass. Its step scatters from glass to glass by 0.6 to 1.2 V, depending on the layer, so only the mean of many is a prediction. A state's shares are of its weight inside VASP's PAW spheres, and another division would give other shares.", "zero_of_the_shifts": "The blank only adds HfO₂ to HfO₂, which should shift nothing, yet its vacuum step lies 0.26 ± 0.05 V from that of the stack with no layer, for an unknown cause. So the zero of these shifts is unsure by about that much, and those from the blank were mostly more negative than the measured ones. This layer's mean shift is negative from the blank and positive from the stack with no layer, so the calculation doesn't show which way it moves a threshold.", "threshold_shift_of_all_cells_V": {"mean": -0.183, "standard_error": 0.09, "cells": 126, "mean_from_the_stack_with_no_layer": 0.083}, "r2SCAN": {"vacuum_step_hafnia_less_silica_eV": -2.456, "slab_gap_eV": 2.464, "highest_filled_state_shares": {"O": 0.97, "Si": 0.01, "Hf": 0.0, "W": 0.0, "Yb": 0.03}, "lowest_empty_state_shares": {"O": 0.18, "Si": 0.0, "Hf": 0.04, "W": 0.78, "Yb": 0.0}, "threshold_shift_V": 0.931, "largest_force_left_eV_per_angstrom": 0.319, "dopants": {"W": {"effective_coordination_number": 4.14, "oxygen_bond_angstrom": 1.82, "share_of_its_oxygens_on_Si": 0.09, "share_of_its_oxygens_on_Hf": 0.35}, "Yb": {"effective_coordination_number": 6.41, "oxygen_bond_angstrom": 2.26, "share_of_its_oxygens_on_Si": 0.36, "share_of_its_oxygens_on_Hf": 0.29}}, "Si_O_Si_bridges": 47, "oxygens_on_one_Si": 3, "O_O_bonds": 0}, "structure_from_the_learned_potentials": {"cell_angstrom": [10.5, 10.5, 30.0], "elements": "O Si Si O O O Si O O O O Si O Si Si O Si Si O O O Si Si O O O O O O O O O Si O O O Si Si O O O Si O O O O Si O Si O Si O O O O Si O O Si Si O O Si Si O O Si O Si O O O Hf O O Hf O O Hf O O O Hf Hf Hf O O Hf O O Hf O O Hf O O O Hf O O O O O O Hf Hf O O O O O O O O O O O Hf Hf O O O O O O Hf Hf O O Hf O O Hf Hf Hf O O O O Hf O Hf Hf Hf O O O O W O W Yb O O W W O O O O O W O O O O O O W O Yb O O", "tags": "11011110011110101111101110110111100101000000001100000110011111001001000012212211222112212211122211111112211121121222122111212212221122222111122111111111111111111111111111111", "positions_angstrom": [[1.461, 2.509, 9.472], [1.545, 7.886, 9.15], [0.545, 3.571, 8.654], [0.292, 2.727, 11.842], [10.452, 4.583, 9.788], [8.218, 3.375, 11.934], [4.695, 2.083, 11.473], [4.433, 6.752, 5.067], [5.133, 9.379, 5.563], [5.658, 8.348, 12.358], [4.852, 5.5, 9.293], [9.917, 6.018, 10.384], [8.789, 9.497, 14.422], [8.955, 9.348, 6.704], [4.689, 9.581, 11.854], [5.259, 4.156, 5.123], [9.286, 9.688, 11.932], [6.942, 7.35, 12.523], [8.238, 8.41, 12.125], [5.096, 1.696, 9.928], [9.855, 6.155, 11.971], [8.358, 6.497, 7.957], [1.744, 9.566, 11.682], [5.611, 3.338, 11.964], [3.136, 2.59, 11.54], [4.256, 7.725, 7.504], [8.541, 6.358, 9.561], [0.229, 7.22, 9.675], [6.817, 6.023, 7.881], [4.964, 0.66, 12.296], [6.785, 5.842, 11.84], [3.224, 6.557, 16.577], [5.646, 0.287, 9.319], [9.848, 2.943, 7.68], [9.446, 10.3, 7.918], [3.17, 9.26, 12.408], [4.066, 5.213, 5.501], [1.631, 2.176, 11.07], [5.896, 3.523, 7.533], [5.955, 1.586, 5.608], [10.474, 4.151, 5.39], [6.244, 3.152, 5.987], [1.408, 8.662, 7.74], [2.59, 8.597, 5.5], [10.284, 9.016, 5.778], [8.441, 7.936, 7.277], [6.892, 4.227, 11.444], [9.189, 1.751, 9.964], [6.064, 0.06, 6.221], [7.864, 3.404, 5.801], [1.165, 8.214, 6.207], [2.559, 4.74, 5.053], [1.379, 4.453, 7.556], [7.246, 0.115, 9.479], [1.534, 0.612, 11.401], [1.242, 4.994, 6.005], [0.971, 6.608, 6.036], [2.562, 6.636, 9.122], [9.271, 2.195, 11.551], [8.848, 0.276, 9.347], [4.9, 9.627, 10.215], [6.95, 4.102, 9.829], [9.262, 3.897, 6.465], [3.867, 6.323, 8.294], [1.992, 8.941, 10.24], [5.434, 0.229, 7.721], [4.122, 8.143, 5.906], [9.53, 9.708, 10.343], [6.134, 4.733, 8.594], [9.126, 5.378, 7.107], [7.634, 10.082, 6.064], [3.843, 5.244, 7.1], [3.797, 2.169, 19.486], [5.615, 7.614, 23.13], [5.614, 10.337, 22.936], [0.41, 2.165, 19.637], [9.115, 7.613, 23.128], [7.367, 5.127, 24.891], [0.35, 7.463, 19.639], [7.216, 3.681, 20.693], [9.117, 10.337, 22.937], [0.364, 2.686, 24.941], [9.115, 3.834, 24.518], [9.131, 4.782, 20.787], [7.536, 7.178, 19.09], [3.864, 5.128, 24.892], [9.113, 2.363, 23.128], [3.666, 7.436, 19.61], [3.864, 7.936, 24.943], [7.364, 2.686, 24.947], [8.945, 9.866, 20.783], [0.524, 0.992, 21.294], [1.986, 1.884, 15.207], [9.116, 9.083, 24.52], [0.365, 7.936, 24.943], [0.366, 10.378, 24.894], [0.378, 6.193, 21.292], [2.134, 4.752, 20.819], [4.378, 8.464, 18.024], [2.11, 3.331, 19.31], [7.433, 6.198, 21.179], [7.013, 8.87, 20.42], [0.263, 8.963, 21.104], [0.364, 5.128, 24.892], [2.116, 3.833, 24.518], [5.588, 10.191, 20.868], [7.38, 2.398, 17.464], [4.816, 8.732, 15.253], [7.365, 10.376, 24.894], [2.123, 0.833, 19.196], [3.827, 1.413, 17.263], [9.117, 5.087, 22.934], [5.157, 3.271, 18.339], [2.116, 10.336, 22.937], [5.616, 5.088, 22.935], [5.616, 2.363, 23.131], [7.349, 0.878, 21.308], [5.616, 3.834, 24.518], [7.364, 6.499, 23.418], [0.617, 7.445, 17.509], [8.677, 10.095, 17.127], [4.063, 3.712, 20.825], [2.116, 2.362, 23.129], [5.686, 0.99, 19.317], [3.865, 2.687, 24.944], [3.865, 1.247, 23.42], [5.627, 5.027, 20.838], [7.366, 7.935, 24.945], [2.114, 5.087, 22.935], [2.115, 9.083, 24.519], [0.348, 3.676, 21.067], [3.841, 6.199, 21.319], [0.364, 6.498, 23.417], [5.616, 9.084, 24.52], [0.364, 1.248, 23.418], [2.114, 7.614, 23.127], [3.865, 10.377, 24.895], [2.019, 8.624, 19.404], [8.137, 4.385, 15.208], [2.06, 10.067, 20.82], [5.324, 3.238, 15.537], [7.364, 1.248, 23.42], [3.864, 6.499, 23.417], [7.512, 2.08, 19.508], [0.665, 4.771, 16.545], [9.236, 3.361, 19.117], [9.274, 6.057, 19.295], [1.111, 6.953, 14.706], [7.585, 5.931, 15.847], [2.117, 6.096, 19.343], [4.967, 7.607, 16.509], [9.699, 7.392, 13.736], [3.813, 1.003, 21.235], [9.143, 0.87, 19.504], [1.402, 6.388, 16.353], [8.204, 0.209, 15.618], [5.535, 6.387, 19.347], [0.436, 1.971, 17.496], [9.114, 8.5, 19.264], [7.454, 6.967, 14.006], [1.637, 9.992, 16.431], [1.95, 1.14, 16.742], [9.15, 6.829, 15.786], [8.959, 0.747, 12.336], [7.635, 5.415, 17.582], [0.307, 9.111, 12.468], [5.665, 6.041, 15.686], [6.363, 0.68, 15.857], [5.571, 2.192, 16.828], [3.979, 8.956, 20.915], [9.343, 3.403, 16.827], [9.113, 1.722, 15.409], [6.749, 7.776, 17.189]]}, "structure_after_r2SCAN": {"cell_angstrom": [10.5, 10.5, 30.0], "elements": "O Si Si O O O Si O O O O Si O Si Si O Si Si O O O Si Si O O O O O O O O O Si O O O Si Si O O O Si O O O O Si O Si O Si O O O O Si O O Si Si O O Si Si O O Si O Si O O O Hf O O Hf O O Hf O O O Hf Hf Hf O O Hf O O Hf O O Hf O O O Hf O O O O O O Hf Hf O O O O O O O O O O O Hf Hf O O O O O O Hf Hf O O Hf O O Hf Hf Hf O O O O Hf O Hf Hf Hf O O O O W O W Yb O O W W O O O O O W O O O O O O W O Yb O O", "tags": "11011110011110101111101110110111100101000000001100000110011111001001000012212211222112212211122211111112211121121222122111212212221122222111122111111111111111111111111111111", "positions_angstrom": [[1.508, 2.531, 9.46], [1.593, 7.916, 9.155], [0.545, 3.571, 8.654], [0.407, 2.738, 11.836], [10.481, 4.6, 9.764], [8.322, 3.418, 11.906], [4.781, 2.088, 11.47], [4.433, 6.752, 5.067], [5.133, 9.379, 5.563], [5.872, 8.371, 12.4], [4.855, 5.499, 9.296], [9.98, 6.03, 10.342], [9.151, 9.467, 13.954], [8.955, 9.348, 6.704], [4.865, 9.568, 11.858], [5.259, 4.156, 5.123], [9.417, 9.707, 12.057], [7.155, 7.342, 12.478], [8.417, 8.319, 11.977], [5.151, 1.687, 9.926], [9.955, 6.02, 11.934], [8.358, 6.497, 7.957], [1.933, 9.58, 11.619], [5.715, 3.328, 11.965], [3.236, 2.642, 11.527], [4.256, 7.725, 7.504], [8.602, 6.39, 9.55], [0.296, 7.304, 9.799], [6.817, 6.023, 7.881], [5.07, 0.666, 12.299], [6.879, 5.836, 11.841], [3.698, 6.368, 16.305], [5.725, 0.29, 9.308], [9.848, 2.943, 7.68], [9.446, 10.3, 7.918], [3.34, 9.216, 12.367], [4.066, 5.213, 5.501], [1.741, 2.197, 11.05], [5.896, 3.523, 7.533], [5.955, 1.586, 5.608], [10.474, 4.151, 5.39], [6.244, 3.152, 5.987], [1.408, 8.662, 7.74], [2.59, 8.597, 5.5], [10.284, 9.016, 5.778], [8.441, 7.936, 7.277], [6.977, 4.229, 11.424], [9.274, 1.792, 9.957], [6.064, 0.06, 6.221], [7.864, 3.404, 5.801], [1.165, 8.214, 6.207], [2.559, 4.74, 5.053], [1.379, 4.453, 7.556], [7.323, 0.159, 9.473], [1.718, 0.634, 11.397], [1.242, 4.994, 6.005], [0.971, 6.608, 6.036], [2.548, 6.618, 9.106], [9.376, 2.238, 11.536], [8.928, 0.293, 9.377], [5.055, 9.603, 10.226], [6.991, 4.117, 9.811], [9.262, 3.897, 6.465], [3.867, 6.323, 8.294], [2.17, 8.999, 10.156], [5.434, 0.229, 7.721], [4.122, 8.143, 5.906], [9.636, 9.807, 10.432], [6.134, 4.733, 8.594], [9.126, 5.378, 7.107], [7.634, 10.082, 6.064], [3.843, 5.244, 7.1], [4.376, 1.747, 19.281], [6.213, 7.115, 22.861], [6.212, 9.838, 22.667], [0.988, 1.738, 19.387], [9.713, 7.115, 22.859], [7.965, 4.629, 24.622], [0.936, 7.041, 19.407], [7.803, 3.223, 20.453], [9.715, 9.838, 22.668], [0.962, 2.188, 24.672], [9.713, 3.336, 24.249], [9.717, 4.336, 20.54], [8.126, 6.73, 18.849], [4.462, 4.629, 24.622], [9.711, 1.864, 22.859], [4.264, 6.995, 19.422], [4.462, 7.437, 24.674], [7.962, 2.187, 24.678], [9.528, 9.426, 20.513], [1.11, 0.542, 21.036], [2.534, 1.554, 14.938], [9.714, 8.585, 24.251], [0.963, 7.437, 24.674], [0.964, 9.88, 24.625], [0.979, 5.74, 21.052], [2.711, 4.314, 20.562], [5.007, 8.146, 17.93], [2.7, 2.904, 19.074], [8.017, 5.722, 20.916], [7.598, 8.431, 20.182], [0.842, 8.532, 20.835], [0.962, 4.63, 24.622], [2.714, 3.335, 24.249], [6.177, 9.742, 20.597], [7.933, 2.088, 17.261], [5.348, 8.558, 15.159], [7.963, 9.878, 24.625], [2.697, 0.421, 18.954], [4.373, 1.171, 17.057], [9.715, 4.589, 22.665], [5.753, 2.975, 18.248], [2.714, 9.838, 22.668], [6.214, 4.589, 22.666], [6.214, 1.864, 22.862], [7.938, 0.414, 21.047], [6.214, 3.336, 24.249], [7.962, 6.0, 23.149], [1.136, 7.164, 17.303], [9.159, 9.849, 16.705], [4.617, 3.258, 20.63], [2.714, 1.863, 22.86], [6.268, 0.59, 19.069], [4.463, 2.188, 24.675], [4.463, 0.749, 23.15], [6.206, 4.538, 20.558], [7.964, 7.437, 24.676], [2.712, 4.589, 22.666], [2.713, 8.585, 24.25], [0.934, 3.232, 20.806], [4.437, 5.73, 21.073], [0.962, 5.999, 23.148], [6.214, 8.585, 24.251], [0.962, 0.749, 23.149], [2.712, 7.115, 22.858], [4.463, 9.879, 24.626], [2.628, 8.178, 19.2], [8.635, 4.219, 14.998], [2.649, 9.634, 20.565], [5.801, 3.122, 15.428], [7.962, 0.749, 23.151], [4.462, 6.0, 23.148], [8.111, 1.642, 19.265], [1.176, 4.532, 16.265], [9.803, 2.937, 18.907], [9.898, 5.623, 19.076], [1.512, 6.812, 14.439], [8.074, 5.774, 15.636], [2.704, 5.677, 19.11], [5.465, 7.338, 16.34], [10.049, 7.303, 13.517], [4.403, 0.542, 20.977], [9.732, 0.43, 19.237], [1.867, 6.175, 16.05], [8.678, 0.155, 15.277], [6.117, 5.952, 19.122], [0.99, 1.699, 17.258], [9.684, 8.064, 19.017], [7.794, 6.922, 13.938], [2.154, 9.684, 16.218], [2.491, 0.847, 16.495], [9.642, 6.682, 15.57], [9.055, 0.826, 12.365], [8.262, 5.094, 17.366], [0.53, 9.071, 12.38], [6.134, 5.775, 15.507], [6.848, 0.568, 15.527], [6.091, 1.992, 16.649], [4.577, 8.511, 20.713], [9.852, 3.256, 16.648], [9.67, 1.622, 15.18], [7.31, 7.411, 17.006]]}, "run_times": ["melt and quench of 2 cells with the learned potential PET-MAD, 64 runs (173 atoms): 2,274 to 6,916 s each on 4 vCPUs (AMD EPYC, Intel Xeon).", "r²SCAN relaxation in VASP, 128 runs (173 atoms): 1,358 to 14,206 s each on 16 vCPUs (AMD EPYC, Intel Xeon).", "HSE06 single point in VASP, 4 runs (173 atoms): 2,264 to 3,886 s each on 16 vCPUs (AMD EPYC, Intel Xeon)."]}